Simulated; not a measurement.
{"formula": "BaYMg4", "space_group": "F-43m", "property": "electric field gradients and quadrupole couplings", "method": {"name": "r²SCAN", "program": "dft", "known_error": "In our tests on 74 crystals, 83 quadrupole couplings of various elements lay typically 10% from the measured ones, and within 25% four times in five, though small ones can be far off."}, "notes": ["The gradients are for atoms at rest. Vzz is the tensor's principal value of largest size. A coupling is the size of eQVzz/h, for the isotope's tabulated quadrupole moment Q (Stone, IAEA, INDC(NDS)-0833, 2021)."], "structure": {"cell": {"a": 8.908}, "sites": [["Ba", "4a", 0, 0, 0], ["Y", "4c", 0.25, 0.25, 0.25], ["Mg", "16e", 0.6237, 0.6237, 0.6237]], "relaxed_in": "r²SCAN", "starting_structure": "a calculated one from the Alexandria database"}, "values": {"sites": {"Ba": {"Vzz_1e21_V_per_m2": 0.0}, "Y": {"Vzz_1e21_V_per_m2": 0.0}, "Mg": {"Vzz_1e21_V_per_m2": 0.36, "asymmetry": 0.0, "Vzz_axis": "along ⟨111⟩", "isotope": "25Mg", "quadrupole_coupling_size_MHz": 1.75, "highest_NQR_line_MHz": 0.524}}}, "ground_state": {"method": "r²SCAN", "program": "dft", "energy_above_hull_meV_per_atom": 53, "magnetic_order": "none"}, "notes_on_the_results": {"notes": ["Among the atoms of Mg, Vzz lies along 4 different directions."]}, "run_times": {"this_property": ["r²SCAN single point with electric field gradients, 2 runs (6 atoms): 10 s (10×10×10 k-mesh) and 16 s (13×13×13 k-mesh) on 4 vCPUs (AMD EPYC)."]}}